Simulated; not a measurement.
{"formula": "CuPtS2", "space_group": "Pmna", "property": "Bader charges", "method": {"name": "r²SCAN, with Bader's analysis of the density", "program": "our DFT code", "known_error": "In our tests on over 100 crystals, our DFT code's and VASP's mean charges of an element differed by 0.01 e in the median, and by about 0.3 e at most, in perchlorates, where our DFT code's match a calculation with all the electrons."}, "notes": ["A Bader charge is not an oxidation state: in a salt it's usually smaller, and in an alloy it also counts how the atoms share the space.", "Our own script averages the atoms' charges, and gives any maximum of the density on a bond between two like atoms of a non-metal or metalloid to those atoms.", "Electrons between the atoms, as in an electride, count as an atom's unless the density has a maximum there.", "The values leave out spin–orbit coupling."], "values": {"mean_charges_e": {"Cu": 0.66, "Pt": 0.26, "S": -0.46}, "mean_basin_volumes_Å3": {"Cu": 13.2, "Pt": 21.7, "S": 19.1}}, "structure": {"cell": {"a": 6.089, "b": 4.822, "c": 4.979}, "sites": [["Cu", "2a", 0, 0, 0], ["Pt", "2c", 0.5, 0.5, 0], ["S", "4g", 0.25, 0.2448, 0.25]], "relaxed_in": "r²SCAN", "starting_structure": "a calculated one, made by putting other elements into a structure from the Materials Project or the Crystallography Open Database and relaxing it with the learned potential PET-OMat"}, "ground_state": {"method": "r²SCAN", "program": "our DFT code", "energy_above_hull_meV_per_atom": 34, "magnetic_order": "none"}, "run_times": {"this_property": ["Our DFT code, r²SCAN single point with Bader charges (8 atoms, 588 k-points): 23 s on 4 vCPUs (AMD EPYC)."]}}